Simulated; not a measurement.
{"formula": "Ni12RhGe3", "space_group": "P4/mmm", "property": "magnetic ground state among collinear orders", "method": {"name": "r²SCAN", "program": "dft", "known_error": "On metals of V to Ni other than oxides and halides in our tests, it told rightly whether a magnet has a net moment or is an antiferromagnet in 82 of 96, made strong magnets' net moments 14% too large on average, and gave moments to 13 of 22 that have no magnetic order. Its competing phases and elements may have used any of our builds. Put on one zero, their energies agreed within 0.13 meV per atom in nine of ten, but about one magnetic run in fifty ended in another state."}, "notes": ["The moments are spins alone, and a site's is that within a sphere whose radius is about 0.4 of its atom's shortest bond.", "A label such as Ni1 counts that element's sites, in the structure's order.", "Moments that are too large can reverse the polarisation's sign, as they do in iron.", "In our tests r²SCAN made most magnetic metals' net moments too large, a few by over half. A weak moment can be several times too large, and even a large one may not be real."], "caution": "Some of these results are doubtful; see the notes after them.", "values": {"magnetic_order": "ferromagnetic", "kind_of_order_is_decided_in_this_method": false, "net_moment_μB_per_formula_unit": 5.07, "magnetisation_T": 0.33, "site_moments_μB": {"Ni1": 0.85, "Ni2": 0.16, "Ni3": 0.32, "Ni4": 0.65, "Ni5": 0.07, "Rh": 0.97}, "spin_polarisation_at_fermi_level_percent": -57, "list_of_orders": [{"order": "parallel spins", "energy_meV_per_magnetic_atom": 0}, {"order": "spins opposed in none of the Ni3–Ni4 pairs at 2.51 Å, none of the Ni4–Ni4 pairs at 2.51 Å, none of the Ni1–Ni4 pairs at 2.53 Å, none of the Ni4–Ni4 pairs at 3.60 Å and all of the Ni3–Ni3 pairs at 7.02 Å", "energy_meV_per_magnetic_atom": 2.7}, {"order": "spins opposed in half of the Ni4–Ni4 pairs at 2.51 Å and all at 3.60 Å (0.4 μB on only 4/7 of the Ni and no moment on Rh)", "energy_meV_per_magnetic_atom": 47}]}, "structure": {"cell": {"a": 3.553, "c": 14.166}, "sites": [["Ni", "1a", 0, 0, 0], ["Ni", "1b", 0, 0, 0.5], ["Ni", "2g", 0, 0, 0.2522], ["Ni", "4i", 0, 0.5, 0.1272], ["Ni", "4i", 0, 0.5, 0.3759], ["Rh", "1c", 0.5, 0.5, 0], ["Ge", "1d", 0.5, 0.5, 0.5], ["Ge", "2h", 0.5, 0.5, 0.2524]], "relaxed_in": "r²SCAN", "starting_structure": "a calculated one from the Alexandria database"}, "ground_state": {"method": "r²SCAN", "program": "dft", "energy_above_hull_meV_per_atom": 48}, "notes_on_the_results": {"notes": ["By their coarse meshes of k-points, the list's energies can be several meV off.", "The polarisation is averaged over about 0.1 eV, and is negative since it favours the minority spin.", "The magnetic order is undecided, since the lowest states are too close to rank with confidence. One of them has opposed spins and no net moment, and the values are for another.", "This is the lowest state found from 25 collinear starts. The list's distances and energies, per magnetic atom, are from rougher runs with fewer k-points, on the structure relaxed from parallel spins. With the full k-points, and relaxed only where that promised a gain, the best other state lies 2.2 meV per magnetic atom higher. The list leaves out further states, from +49 up. The atoms that count as magnetic here are 5/12 of the Ni and all of the Rh.", "The ground state leaves out spin–orbit coupling, which is strong on Rh, and can change or remove the moments, and with them the order and any gap."]}}